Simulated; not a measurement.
{"formula": "GeTe", "space_group": "R3m", "property": "a dopant's or impurity's charge states, levels and formation energy", "of": {"defect": "Er on Ge's site"}, "series": ["Guests on Ge's site in GeTe (R3m)", "Er on Ge's site in different crystals"], "results": {"r²SCAN+rVV10": {"method": {"name": "r²SCAN+rVV10 supercell at one k-point, searched from several starting structures in PBEsol, corrected for its size, and set against HSE06's band edges, with the energies of the states that are stable or nearly so from a larger supercell of 100 atoms at four k-points, with the 4f electrons of Er held in the core, as many as Er³⁺ has", "program": "VASP 6.6.1 for the supercells and the alignment of the band edges, and our DFT code for the host's permittivities, gap in HSE06 and competing phases, with our own scripts for the search, the relaxations and the size correction", "known_error": "As it's run here, 16 levels of single donors were 0.12 eV from measured ones on average, or 39% of their mean depth. It gave no value for 4 more, which may be the harder ones. For impurities of all sorts it missed our pass mark in Ge, since it lacked over a fifth of the levels and it often mistook the change from one guest to another: 29 levels were 24% of the gap off on average, and mostly too high. The tests of the method as it's run here weren't blind: the calculation, and our rules for which values count, were refined after results on those cases had been seen, though nothing was fitted to them. With earlier builds and no larger supercell, a blind test missed our pass mark on 20 donors, whose depths were 0.15 eV from measured ones on average (75% of the mean depth). Any level at which the 4f shell of Er gains or loses an electron is missing, and so is any charge that needs one. Formation energies were checked only for 8 interstitial 3d metals in Si, and were 0.43 eV (16%) from measured ones on average, and mostly too low.", "formation_energies": "They are VASP's, all raised by 0.02 eV, which is our DFT code's difference from it on single points at a charge of +1, each with its own elements. That is because VASP's PAW files here are lighter."}, "values": {"host_band_gap_in_HSE06_eV": 0.72, "stable_charges": [1, 0], "further_charges_may_be_stable": true, "transition_levels": [{"charges": "+1/0", "rests_on": "a hydrogen-like model with r²SCAN's band mass", "above_valence_band_eV": 0.72, "below_conduction_band_eV": 0.0, "kind": "shallow donor"}], "formation_energy_with_fermi_level_at_valence_band_top_eV": {"+1": -3.17, "0": -2.45}, "formation_energy_with_fermi_level_in_mid_gap_eV": -2.81, "growth_for_these_energies": {"chemical_potentials_from_elements_at_0_K_eV": {"Er": 0.0, "Ge": 0.0}}}, "bader_charges": {"method": "Bader's partition of r²SCAN+rVV10's density in our DFT code, on VASP's structures and spins, in units of e. They are usually much smaller than formal charges.", "by_the_cell's_charge": {"+1": {"guest": 1.73, "atom_that_it_replaces": 0.39, "nearest_neighbours": [{"element": "Te", "count": 6, "mean_charge": -0.58, "in_the_perfect_crystal": -0.39}]}}}, "second_code": {"method": "Our DFT code repeated the stable states in r²SCAN+rVV10 as single points on VASP's structures and spins, with its own PAW files and its own energies of the elements. It then searched each for a lower electronic state, with the spin free and the atoms held. The structures, the band edges, any change in a larger supercell and any hydrogen-like estimate are taken from the first calculation, so those aren't checked.", "formation_energy_from_the_elements_in_mid_gap": {"VASP_eV": -2.83, "dft_eV": -2.81, "difference_as_percent": 0.7}, "search_by_charge": {"+1": "It found no state more than 0.05 eV lower."}}}, "HSE06": {"method": {"name": "HSE06 supercell at one k-point, with the atoms relaxed from where r²SCAN+rVV10 left them after a search in PBEsol, and corrected for its size, with r²SCAN+rVV10's changes of energy in a larger supercell of 100 atoms at four k-points, with the 4f electrons of Er held in the core, as many as Er³⁺ has", "program": "Our DFT code, after the semilocal runs in VASP 6.6.1, with our own scripts for the search, the relaxations and the size correction", "known_error": "As it's run here, 19 levels of single donors were 0.10 eV from measured ones on average, or 32% of their mean depth. It gave no value for 1 more, which may be the harder ones. For impurities of all sorts it missed our pass mark in Ge, since it lacked over a fifth of the levels and it often mistook the change from one guest to another: 30 levels were 24% of the gap off on average, and mostly too high. The tests of the method as it's run here weren't blind: the calculation, and our rules for which values count, were refined after results on those cases had been seen, though nothing was fitted to them. With an earlier build of VASP, no larger supercell and the atoms held, a blind test missed our pass mark on 20 donors, whose depths were 0.13 eV from measured ones on average (59% of the mean depth). Any level at which the 4f shell of Er gains or loses an electron is missing, and so is any charge that needs one."}, "values": {"host_band_gap_eV": 0.72, "stable_charges": [1, 0], "further_charges_may_be_stable": true, "transition_levels": [{"charges": "+1/0", "rests_on": "a hydrogen-like model with r²SCAN's band mass", "above_valence_band_eV": 0.72, "below_conduction_band_eV": 0.0, "kind": "shallow donor"}]}}, "DD-RSH-CAM": {"method": {"name": "DD-RSH-CAM supercell at one k-point, with the atoms relaxed from where r²SCAN+rVV10 left them after a search in PBEsol, and corrected for its size, with r²SCAN+rVV10's changes of energy in a larger supercell of 100 atoms at four k-points, with the 4f electrons of Er held in the core, as many as Er³⁺ has", "program": "Our DFT code, after the semilocal runs in VASP 6.6.1, with our own scripts for the search, the relaxations and the size correction", "known_error": "As it's run here, 20 levels of single donors were 0.15 eV from measured ones on average, or 50% of their mean depth, and mostly too deep. For impurities of all sorts it missed our pass mark in Ge, since it lacked over a fifth of the levels and it often mistook the change from one guest to another: 30 levels were 23% of the gap off on average, and mostly too high. The tests of the method as it's run here weren't blind: the calculation, and our rules for which values count, were refined after results on those cases had been seen, though nothing was fitted to them. With an earlier build of VASP, no larger supercell and the atoms held, a blind test missed our pass mark on 17 donors, whose depths were 0.19 eV from measured ones on average (79% of the mean depth). Any level at which the 4f shell of Er gains or loses an electron is missing, and so is any charge that needs one."}, "values": {"host_band_gap_eV": 0.54, "stable_charges": [1, 0], "further_charges_may_be_stable": true, "transition_levels": [{"charges": "+1/0", "rests_on": "a hydrogen-like model with r²SCAN's band mass", "above_valence_band_eV": 0.54, "below_conduction_band_eV": 0.0, "kind": "shallow donor"}]}}}, "agreement": "The functionals r²SCAN+rVV10, HSE06 and DD-RSH-CAM agree that this defect can turn positive (a donor level), and that it is stable at a charge of +1 and 0. A level counts here however deep it is, and needn't dope the crystal. Further charges may be stable in each. The one level that can be compared is (+1/0): r²SCAN+rVV10, HSE06 and DD-RSH-CAM make it shallow by the same hydrogen-like model, and differ by under 1% of the gap. These results aren't independent: the hybrids start from r²SCAN+rVV10's structures and spins, or from each other's, and try no other charge, and r²SCAN+rVV10 takes HSE06's band edges.", "formation_energy_from_the_elements_in_mid_gap": {"about": "The guest comes from its element at 0 K, and any atom that it replaces returns to its own, so no compound limits their chemical potentials. The Fermi level is in the middle of HSE06's gap, and each method has its own lowest charge there. The elements have r²SCAN's structures and magnetic orders in each method, but for weak moments and moves worth under 0.05 eV, and any change that r²SCAN found in a larger supercell is added in each. Unless it's noted otherwise, the r²SCAN and rev-vdW-DF2 values are VASP's, shifted by our DFT code's difference from it on single points in r²SCAN. The HSE06 value comes from the same code and supercells as its levels, with no dispersion forces. The rev-vdW-DF2 value comes from single points in VASP on r²SCAN's structures and spins, at each charge within 0.5 eV of the lowest in r²SCAN. HSE06's and rev-vdW-DF2's formation energies haven't been checked against measurements. The 4f electrons of Er are held in the core, in the metal too, which may move all these values alike by some tenths of an eV.", "r²SCAN+rVV10": {"program": "VASP, shifted towards our DFT code", "charge": 1, "energy_eV": -2.81}, "HSE06": {"program": "our DFT code", "charge": 1, "energy_eV": -2.81, "by_charge_with_fermi_level_at_valence_band_top_eV": {"+1": -3.17}}, "rev-vdW-DF2": {"program": "VASP, shifted towards our DFT code", "charge": 1, "energy_eV": -2.19}, "agreement": {"on_the_sign": "they agree", "spread_eV": 0.62, "spread_as_percent_of_the_mean_size": 24}}, "explaining_quantities": {"about": "These are for the first supercell, and the charges that came out stable, except those whose energy is only an estimate. Each functional relaxes from the last one's structure, and stops once it's predicted to gain under 8 meV more (16 in r²SCAN, after its first step), so distances may be a few hundredths of an Å off its own minimum, or still the last one's. One k-point can split bonds that should be equal, by as much as 6% for a soft centre in a narrow gap, and so a splitting of that size doesn't show a real distortion. A guest's move off its site may be false too. Orbitals are Kohn–Sham ones at the supercell's one k-point, which misses the band edges, and count from that functional's own valence-band top with no correction for the cell's charge, so they aren't transition levels. The nearest atoms needn't all be bonded.", "host_band_edges_on_r²SCAN+rVV10's_structure_with_the_mean_potentials_aligned": {"r²SCAN+rVV10": {"valence_band_top_eV": 0.0, "conduction_band_bottom_eV": 0.52}, "HSE06": {"valence_band_top_eV": -0.11, "conduction_band_bottom_eV": 0.61}}, "host_static_permittivity_in_r²SCAN_principal_values": [39.2, 105.8, 105.8], "r²SCAN+rVV10": {"moments_and_shares": "within VASP's atomic spheres", "nearest_atoms_of_the_replaced_atom_Å": {"Te": [2.8, 2.86, 2.86, 3.17, 3.18, 3.23]}, "by_charge": {"+1": {"nearest_atoms_Å": {"Te": [3.02, 3.03, 3.03, 3.05, 3.05, 3.05]}, "guest_off_its_site_Å": 0.37, "largest_move_of_a_host_atom_Å": 0.2, "the_cell's_moment_μB": 0, "highest_filled_orbital": {"eV": -0.49, "percent_on_the_guest": 3}, "lowest_empty_orbital": {"eV": 0.83, "percent_on_the_guest": 4}}}}, "HSE06": {"moments_and_shares": "Hirshfeld's and Voronoi's, in our DFT code", "nearest_atoms_of_the_replaced_atom_Å": {"Te": [2.8, 2.86, 2.86, 3.18, 3.18, 3.23]}, "by_charge": {"+1": {"nearest_atoms_Å": {"Te": [3.04, 3.04, 3.05, 3.05, 3.07, 3.07]}, "guest_off_its_site_Å": 0.34, "largest_move_of_a_host_atom_Å": 0.21, "the_cell's_moment_μB": 0, "highest_filled_orbital": {"eV": -0.56, "percent_on_the_guest": 2}, "lowest_empty_orbital": {"eV": 1.1, "percent_on_the_guest": 2}}}}, "DD-RSH-CAM": {"moments_and_shares": "Hirshfeld's and Voronoi's, in our DFT code", "nearest_atoms_of_the_replaced_atom_Å": {"Te": [2.81, 2.87, 2.87, 3.17, 3.17, 3.22]}, "by_charge": {"+1": {"nearest_atoms_Å": {"Te": [3.05, 3.05, 3.05, 3.07, 3.08, 3.08]}, "guest_off_its_site_Å": 0.32, "largest_move_of_a_host_atom_Å": 0.22, "the_cell's_moment_μB": 0, "highest_filled_orbital": {"eV": -0.55, "percent_on_the_guest": 2}, "lowest_empty_orbital": {"eV": 0.88, "percent_on_the_guest": 1}}}}}, "structure": {"host": {"relaxed_in": "r²SCAN+rVV10", "relaxed_by": "our DFT code", "cell": {"a": 4.171, "c": 10.808}, "sites": [["Ge", "3a", 0, 0, 0], ["Te", "3a", 0, 0, 0.4678]], "starting_structure": "a calculated one from the Materials Project"}, "defect_in_r²SCAN+rVV10": {"supercell_vectors_Å": [[0.0, 0.0, -10.808], [10.428, 6.021, -3.603], [0.0, -12.042, -3.603]], "the_16_nearest_atoms_from_the_guest_by_charge_Å": {"+1": [["Te", 2.1, 1.22, -1.8], ["Te", 0.0, -2.44, -1.79], ["Te", -2.12, 1.23, -1.79], ["Te", 0.03, 2.44, 1.83], ["Te", 2.13, -1.19, 1.83], ["Te", -2.08, -1.2, 1.89], ["Ge", 2.06, -1.21, -3.3], ["Ge", -0.03, 2.4, -3.3], ["Ge", -2.12, -1.22, -3.32], ["Ge", -2.11, 3.6, 0.36], ["Ge", 2.07, 3.62, 0.37], ["Ge", 2.06, -3.62, 0.37], ["Ge", 4.17, -0.01, 0.37], ["Ge", -2.11, -3.64, 0.37], ["Ge", -4.21, -0.01, 0.38], ["Ge", 2.08, 1.2, 3.98]]}}}, "notes": {"on all the methods": ["Charges from +1 to −1 were calculated, in a supercell of 50 atoms whose images lie 10.8 Å apart. There, at one mean-value k-point, away from Γ, VASP relaxed 28 defect structures with PBEsol, and then, with r²SCAN+rVV10, the best at each charge that the defect held. A relaxation stops, often at its first step in the second functional, once it is predicted to gain under 4 meV more in the first or 8 meV in the second (16 after its first step), and that gain is counted. One that runs out of steps may have up to 50 meV left. The size correction (after Kumagai and Oba) uses a static permittivity of 39 to 106 by axis. Of the structures in PBEsol, 16 began from random distortions, at charges of +1 and −1, and eleven of these came to no usable end. Where PBEsol left other forms near the best there, the lowest few were relaxed in r²SCAN+rVV10 too. That stage found no clearly lower state that is counted.", "The 4f electrons of Er are held in the core, so any band edge, level or trapping that they would bring is left out. At a charge of −1 the extra electrons spread widely from each of the search's usual starting structures that settled in PBEsol, whose conduction band lies too low. So four distorted starting structures were relaxed again at a k-point where that band lies 0.08 eV higher. The lowest structure that kept those electrons localised gave no such state back at the usual k-point, with its atoms held. A DX centre isn't ruled out.", "Only the nearest neighbours are listed, so longer bonds may be left out.", "Every value leaves out spin–orbit coupling, which in r²SCAN+rVV10 narrows the host's gap by 0.10 eV (20%).", "The host was relaxed with its symmetry kept. On a coarser k-mesh that both codes took, VASP's gap with the supercell's PAW files differs from our DFT code's in HSE06 by −0.020 eV (−2.7%), and in DD-RSH-CAM by +0.030 eV (+5.5%).", "DD-RSH-CAM's share of exact exchange comes from the electronic permittivity in r²SCAN, and wasn't made self-consistent. Fitted to the screening in the random-phase approximation on r²SCAN's bands, its inverse range is 1.21 Å⁻¹.", "The search can still miss a lower structure. In 91 settled defects of a random sample, twelve further random starting structures at each charge that they held lowered the least energy at some Fermi level by over 0.1 eV in 11, in r²SCAN's first supercell. The median of those falls was 0.4 eV (17% of the gap), and the largest 1.9 eV. Counting unstable charges too, 27 of 424 states fell by over 0.1 eV. This record's values include no such further random structures.", "To scale any error here, 0.1 eV is 14% of this crystal's gap in HSE06. The tests and other runs of ours that the methods' notes cite mostly used earlier builds of the programs."], "on r²SCAN+rVV10": ["Aligned by the mean electrostatic potential, HSE06's valence-band top lies 0.11 eV below r²SCAN+rVV10's, and its conduction-band bottom 0.09 eV above r²SCAN+rVV10's, whose gap is 0.52 eV with the supercell's settings. Unless it is said below, a deep level stays put while those edges move, so its depth changes by that edge's shift.", "With r²SCAN+rVV10, VASP also relaxed the states that are stable or nearly so in a larger supercell, of 100 atoms whose images lie 14.0 Å apart, and corrected them likewise. That changed their energies by −0.12 eV at +1. In that cell they and the perfect crystal were last relaxed with four k-points in place of one, which by itself changed their energies by up to 0.08 eV. One k-point had distorted the perfect crystal there, by 0.06 Å (root mean square), which the four undid. The first supercell keeps such a distortion, of 0.04 Å in r²SCAN+rVV10, so its structures are less sure. The results include those changes, while the structures are the first cell's. Any other charge takes the change of the nearest one that was repeated. Counting from the valence-band top, the first cell alone gave (+1/0) shallow, under 0.01 eV from the conduction-band bottom by a hydrogen-like model. A still larger cell might move the formation energy by up to as much again, either way.", "The level (+1/0) is shallow: no deeper state of its electron was found by a search that began in PBEsol, and a hydrogen-like model with a calculated band mass of 0.19 free-electron masses binds it by under 0.01 eV.", "At a charge of +1, it has 6 Te at 3.02 to 3.05 Å, where Ge had 6 Te at 2.81 to 3.23 Å, and lies 0.4 Å off the site.", "With the Fermi level at the valence-band top, the formation energy is −1.26 eV at a charge of −1. By these runs that charge is never stable, and in a larger cell the defect may not keep it.", "The formation energies count from the elements at 0 K, and not from a real growth, since a compound that limits that is held out so that predictions can be checked on it. So they don't tell how readily the defect forms, and may be below zero."], "on HSE06": ["Our DFT code then relaxed the perfect cell and three of the defect's structures in HSE06, on the same lattice but without dispersion forces. The perfect cell's atoms moved by up to 0.01 Å, which gained 0.01 eV, and the defect's structures were given the same moves beforehand. The valence-band top and the gap of 0.72 eV are HSE06's by our DFT code for the crystal's own cell, whose atoms were relaxed likewise, but on a k-mesh and with its symmetry kept. That hardly changed the gap.", "At each structure's end our DFT code searched for a lower electronic state, with the net spin free. The atoms were held in that search, so it can miss a state that is lower only once they have moved. For the states that count it found none more than 0.03 eV lower.", "With r²SCAN+rVV10, VASP also relaxed the states that are stable or nearly so in a larger supercell, of 100 atoms whose images lie 14.0 Å apart, and corrected them likewise. That changed their energies by −0.12 eV at +1. In that cell they and the perfect crystal were last relaxed with four k-points in place of one, which by itself changed their energies by up to 0.08 eV. One k-point had distorted the perfect crystal there, by 0.06 Å (root mean square), which the four undid. The first supercell keeps such a distortion, of 0.04 Å in r²SCAN+rVV10, so its structures are less sure. HSE06 wasn't run in that cell, and its energies at those charges are given the same changes. Any other charge takes the change of the nearest one that was repeated.", "As the Fermi level rises through the gap, the defect's charge goes from +1 to 0. (+1/0) is shallow: no deeper state of its electron was found, and a hydrogen-like model with a calculated band mass of 0.19 free-electron masses binds it by under 0.01 eV. No negative state was found to be stable in the gap (though the crossing (+1/−1) lies only 0.20 eV inside the conduction band).", "Counting from the valence-band top, the study from r²SCAN+rVV10's energies, in the same gap, has (+1/0) shallow, under 0.01 eV from the conduction-band bottom by a hydrogen-like model.", "At a charge of +1, it has 6 Te at 3.04 to 3.07 Å, where Ge had 6 Te at 2.81 to 3.24 Å, and lies 0.3 Å off the site.", "In HSE06 some of the charge is in a band at a charge of 0, so that state is left out.", "The defect's own relaxation in HSE06 gained 0.01 eV at +1 and 0.03 eV at −1.", "These further numbers aren't settled. A state at a charge of 0 isn't counted, since some of the charge is in a band. If it is counted, then by HSE06's own states, at +1, 0 and −1, (+1/0) lies 0.19 eV inside the conduction band. The energy of so spread an electron depends on the cell. At its one k-point, the perfect crystal's lowest empty level lies 0.38 eV above the conduction-band bottom, and the electron gains up to 0.10 eV by exchange with itself.", "A shallow level's depth isn't the hybrid's own, since the model takes the mass and permittivity that the study in r²SCAN used."], "on DD-RSH-CAM": ["Our DFT code then relaxed the perfect cell and three of the defect's structures in DD-RSH-CAM, on the same lattice but without dispersion forces. The perfect cell's atoms moved by up to 0.01 Å, which gained 0.01 eV, and the defect's structures were given the same moves beforehand. The valence-band top and the gap of 0.54 eV are DD-RSH-CAM's by our DFT code for the crystal's own cell, whose atoms were relaxed likewise, but on a k-mesh and with its symmetry kept. That narrowed the gap by 0.01 eV. DD-RSH-CAM's share of exact exchange falls from 100% at short range to 3% at long range, which is the inverse of the crystal's electronic permittivity, and is half way between at 0.4 Å.", "At each structure's end our DFT code searched for a lower electronic state, with the net spin free. The atoms were held in that search, so it can miss a state that is lower only once they have moved. For the states that count it found none more than 0.03 eV lower.", "With r²SCAN+rVV10, VASP also relaxed the states that are stable or nearly so in a larger supercell, of 100 atoms whose images lie 14.0 Å apart, and corrected them likewise. That changed their energies by −0.12 eV at +1. In that cell they and the perfect crystal were last relaxed with four k-points in place of one, which by itself changed their energies by up to 0.08 eV. One k-point had distorted the perfect crystal there, by 0.06 Å (root mean square), which the four undid. The first supercell keeps such a distortion, of 0.04 Å in r²SCAN+rVV10, so its structures are less sure. DD-RSH-CAM wasn't run in that cell, and its energies at those charges are given the same changes. Any other charge takes the change of the nearest one that was repeated.", "As the Fermi level rises through the gap, the defect's charge goes from +1 to 0. (+1/0) is shallow: no deeper state of its electron was found, and a hydrogen-like model with a calculated band mass of 0.19 free-electron masses binds it by under 0.01 eV. No negative state was found to be stable in the gap (though the crossing (+1/−1) lies only 0.19 eV inside the conduction band).", "Counting from the valence-band top, the study from r²SCAN+rVV10's energies, in HSE06's gap of 0.7 eV, has (+1/0) shallow, under 0.01 eV from the conduction-band bottom by a hydrogen-like model.", "At a charge of +1, it has 6 Te at 3.05 to 3.08 Å, where Ge had 6 Te at 2.82 to 3.22 Å, and lies 0.3 Å off the site.", "In DD-RSH-CAM some of the charge is in a band at a charge of 0, so that state is left out.", "The defect's own relaxation in DD-RSH-CAM gained 0.01 eV at +1 and 0.01 eV at −1.", "These further numbers aren't settled. A state at a charge of 0 isn't counted, since some of the charge is in a band. If it is counted, then by DD-RSH-CAM's own states, at +1, 0 and −1, (+1/0) lies 0.16 eV inside the conduction band. The energy of so spread an electron depends on the cell. At its one k-point, the perfect crystal's lowest empty level lies 0.37 eV above the conduction-band bottom, and the electron gains up to 0.05 eV by exchange with itself.", "A shallow level's depth isn't the hybrid's own, since the model takes the mass and permittivity that the study in r²SCAN used."]}, "run_times": ["HSE06 single point, with a search for lower states, in our DFT code (50 atoms): 12 s on one H200.", "HSE06 relaxation, with a search for lower states, in our DFT code, 4 runs (50 atoms): 14 to 26 s each on one H200.", "HSE06 band edges of the host in our DFT code, 2 runs (2 atoms): 7 to 14 s each on 16 vCPUs (AMD EPYC, Intel Xeon).", "HSE06 relaxation of the host's own cell in our DFT code (2 atoms): 12 s on 8 vCPUs (AMD EPYC).", "DD-RSH-CAM single point, with a search for lower states, in our DFT code (50 atoms): 19 s on one H200.", "DD-RSH-CAM relaxation, with a search for lower states, in our DFT code, 4 runs (50 atoms): 19 to 35 s each on one H200.", "DD-RSH-CAM band edges of the host in our DFT code, 2 runs (2 atoms): 11 s each on 16 vCPUs (AMD EPYC, Intel Xeon).", "DD-RSH-CAM relaxation of the host's own cell in our DFT code (2 atoms): 9 s on 8 vCPUs (AMD EPYC).", "HSE06 single point of a reference in our DFT code, 2 runs (2 atoms): 21 to 37 s each on 8 vCPUs (AMD EPYC).", "r²SCAN+rVV10 single point, with a search for lower states, in our DFT code, 2 runs (50 atoms): 50 to 73 s each on 8 vCPUs (AMD EPYC).", "r²SCAN+rVV10 single point of a reference in our DFT code, 2 runs (2 atoms): 5 to 6 s each on 8 vCPUs (AMD EPYC, Intel Xeon)."]}